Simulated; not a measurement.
{"formula": "C4H4AgF4N2NbO", "space_group": "Cmce", "property": "orbital make-up of the electronic states", "method": {"name": "r²SCAN+rVV10, with Löwdin's projections of the states", "program": "our DFT code", "known_error": "In our tests on 61 crystals, our DFT code and VASP agreed within 0.05 eV on a centre and 1 point on a share nine times in ten, but another choice of orbitals often changes a share by 10 to 60% of itself, and typically moves a centre by 0.1 eV, or by 0.3 for an early metal's d and 0.7 for a metal's p."}, "notes": ["Our DFT code projects the states on free atoms' orbitals, made orthogonal by Löwdin's method, and our own script averages over energy, so counts and shares are approximate.", "A shell's centre is the mean energy of the middle 80% of its filled states, over all its element's atoms, and its marks are the means around their 10% and 90% points. Its count includes its share of the bonds, so a formally empty shell has one too.", "What a shell has below the lowest energy that is counted, as in the 2s bands of N, O and F, is left out, so its count can be short.", "Energies are from the valence-band top, and states are counted down to −12 eV. A shell may have gaps between its marks, so its centre is a mean and needn't be a level. Weight in a distant band can pull a mark far out, and the centre too.", "The shares of the highest filled and the lowest empty state are means over any states that are degenerate with them. Those within 0.3 eV can differ, since a flatter band nearby can outweigh that state.", "The rest of the states lies in shells that aren't named, such as most elements' outer s, or in no orbital, as between the atoms. Most metals' empty p shells aren't projected on, so their neighbours' counts and shares take in part of that weight.", "The remaining notes are on the crystal's structure and ground state.", "r²SCAN+rVV10 puts Cu's and Ag's filled d levels too high, so such a compound's gap is typically 0.6 to 1.1 eV too narrow, and can close."], "values": {"filled_shells": {"Ag 4d": {"electrons_per_atom": 9.8, "centre_eV": -2.02, "lower_mark_eV": -3.9, "upper_mark_eV": -0.9}, "Nb 4d": {"electrons_per_atom": 2.3, "centre_eV": -5.91, "lower_mark_eV": -6.9, "upper_mark_eV": -3.8}, "C 2p": {"electrons_per_atom": 2.4, "centre_eV": -5.88, "lower_mark_eV": -9.1, "upper_mark_eV": -2.4}, "O 2p": {"electrons_per_atom": 4.8, "centre_eV": -3.75, "lower_mark_eV": -6.2, "upper_mark_eV": -2.7}, "N 2p": {"electrons_per_atom": 3.2, "centre_eV": -5.39, "lower_mark_eV": -9.0, "upper_mark_eV": -2.3}, "H 1s": {"electrons_per_atom": 0.6, "centre_eV": -6.72, "lower_mark_eV": -9.0, "upper_mark_eV": -4.3}, "F 2p": {"electrons_per_atom": 5.5, "centre_eV": -4.88, "lower_mark_eV": -6.5, "upper_mark_eV": -3.7}}, "shares_within_0.3_eV_of_the_valence_band_top_percent": {"Ag 4d": 54, "N 2p": 18, "C 2p": 4, "F 2p": 3, "H 1s": 2, "O 2p": 1, "Nb 4d": 1, "the rest": 17}, "shares_within_0.3_eV_of_the_conduction_band_bottom_percent": {"N 2p": 54, "C 2p": 40, "Ag 4d": 1, "the rest": 4}, "shares_of_the_highest_filled_state_percent": {"Ag 4d": 53, "N 2p": 19, "C 2p": 4, "H 1s": 3, "F 2p": 3, "O 2p": 2, "the rest": 15}, "shares_of_the_lowest_empty_state_percent": {"N 2p": 54, "C 2p": 40, "Nb 4d": 1, "the rest": 5}}, "structure": {"cell": {"a": 14.135, "b": 7.685, "c": 14.794}, "sites": [["Ag", "8f", 0, 0.2295, 0.0267], ["Nb", "8f", 0, 0.038, 0.7434], ["C", "16g", 0.1899, 0.2252, 0.4315], ["C", "16g", 0.2132, 0.2149, 0.0816], ["O", "8f", 0, 0.2326, 0.2191], ["N", "16g", 0.153, 0.2399, 0.013], ["H", "16g", 0.1414, 0.2043, 0.3761], ["H", "16g", 0.184, 0.1856, 0.1476], ["F", "8f", 0, 0.0449, 0.3801], ["F", "8f", 0, 0.0654, 0.8734], ["F", "16g", 0.135, 0.0086, 0.7444]], "relaxed_in": "r²SCAN+rVV10", "starting_structure": "a measured one from the Crystallography Open Database"}, "ground_state": {"method": "r²SCAN+rVV10", "program": "our DFT code", "energy_above_hull_meV_per_atom": 202, "magnetic_order": "none"}, "run_times": {"this_property": ["Our DFT code, r²SCAN+rVV10 single point with density of states (68 atoms, 48 k-points, 256-point k-mesh for the density of states): 2.9 min on 16 vCPUs (AMD EPYC)."]}}